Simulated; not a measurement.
{"formula": "ZrSnTe", "space_group": "P4/nmm", "property": "Raman spectrum", "method": {"name": "harmonic modes at Γ, from force constants by perturbation theory in r²SCAN", "program": "The DFT code, with our own scripts for the modes and their symmetries", "known_error": "In our tests on 8 metals, half of 23 measured Raman lines were met within 2.1%, but three were 13 to 15% off."}, "notes": ["Only a few kinds of bond are examined in naming a mode's motion, so it may also stretch others.", "The lines' areas aren't calculated.", "The k-points can move a metal's low modes far: in our tests a denser mesh raised one by half in one metal, and made a large imaginary one real in another.", "The values leave out spin–orbit coupling."], "caution": "Some of these results are doubtful; see the notes after them.", "values": {"lines_allowed_by_symmetry": 6, "strongest_line_cm-1": null, "strongest_line_percent_of_area": null, "strongest_line_efficiency_1e-9_per_cm_per_sr": null, "total_efficiency_1e-9_per_cm_per_sr": null, "lines": [{"frequency_cm-1": 90, "symmetry": "Eg", "kinetic_energy_and_motion": "Zr 50%, Te 47%"}, {"frequency_cm-1": 110, "symmetry": "B1g", "kinetic_energy_and_motion": "Sn 100%"}, {"frequency_cm-1": 133, "symmetry": "A1g", "kinetic_energy_and_motion": "Te 97%"}, {"frequency_cm-1": 146, "symmetry": "Eg", "kinetic_energy_and_motion": "Te 50%, Zr 36%; stretches Zr–Te"}, {"frequency_cm-1": 190, "symmetry": "Eg", "kinetic_energy_and_motion": "Sn 83%"}, {"frequency_cm-1": 193, "symmetry": "A1g", "kinetic_energy_and_motion": "Zr 97%"}], "optical_modes_by_where_symmetry_allows_them": {"Raman": "2A1g + B1g + 3Eg", "infrared": "2A2u + 2Eu"}}, "structure": {"origin_choice": 2, "cell": {"a": 4.095, "c": 8.785}, "sites": [["Zr", "2c", 0.25, 0.25, 0.2635], ["Sn", "2a", 0.75, 0.25, 0], ["Te", "2c", 0.25, 0.25, 0.6198]], "relaxed_in": "r²SCAN", "starting_structure": "a calculated one from the Materials Project"}, "ground_state": {"method": "r²SCAN", "program": "dft", "energy_above_hull_meV_per_atom": 0, "magnetic_order": "none"}, "notes_on_the_results": {"notes": ["In r²SCAN the crystal has no gap, so any laser would be in resonance.", "A separate calculation of its harmonic spectrum, by frozen waves, found no imaginary mode at its own wavevectors."]}, "run_times": {"this_property": ["r²SCAN DFPT Γ-point phonons with their ground state (6 atoms, 576 k-points): 1.8 min on 16 vCPUs (AMD EPYC)."]}}